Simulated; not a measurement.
{"formula": "YbPdIn2", "space_group": "Cmcm", "property": "orbital make-up of the electronic states", "method": {"name": "r²SCAN, with Löwdin's projections of the states", "program": "our DFT code", "known_error": "In our tests on 61 crystals, our DFT code and VASP agreed within 0.05 eV on a centre and 1 point on a share nine times in ten, but another choice of orbitals often changes a share by 10 to 60% of itself, and typically moves a centre by 0.1 eV, or by 0.3 for an early metal's d and 0.7 for a metal's p."}, "notes": ["Our DFT code projects the states on free atoms' orbitals, made orthogonal by Löwdin's method, and our own script averages over energy, so counts and shares are approximate.", "A shell's centre is the mean energy of the middle 80% of its filled states, over all its element's atoms, and its marks are the means around their 10% and 90% points. Its count includes its share of the bonds, so a formally empty shell has one too.", "Energies are from the Fermi level, and states are counted down to −12 eV, or −17 for Yb 5d, In 5s and In 5p. A shell may have gaps between its marks, so its centre is a mean and needn't be a level. Weight in a distant band can pull a mark far out, and the centre too.", "Densities of states are of both spins, and are converged to about 5%, except beside narrow peaks and in dips. Those at the Fermi level are averaged over about 0.1 eV, so beside a steep edge they take in its tail.", "The rest of the states lies in shells that aren't named, such as most elements' outer s, or in no orbital, as between the atoms. Most metals' empty p shells aren't projected on, so their neighbours' counts and shares take in part of that weight.", "The d shell of Yb is wide enough to take in part of the neighbours' states, so its weight in the filled states and at the Fermi level can be too high.", "These states are calculated without spin–orbit coupling, which would split In 5p and Yb 4f.", "The remaining notes are on the crystal's structure and ground state.", "r²SCAN binds trivalent Yb too weakly, by about 0.6 eV for each Yb atom beyond its usual error, and divalent YbCl₂ by 0.4, in our tests against measurement. It also puts Yb's filled 4f levels too high, which narrows the gap of a compound of divalent Yb or closes it."], "caution": "The crystal's structure or ground state is in some doubt; see the notes after the results.", "values": {"filled_shells": {"Yb 5d": {"electrons_per_atom": 1.7, "centre_eV": -3.38, "lower_mark_eV": -7.2, "upper_mark_eV": -0.5}, "Yb 4f": {"electrons_per_atom": 13.8, "centre_eV": -0.27, "lower_mark_eV": -0.3, "upper_mark_eV": -0.2}, "Pd 4d": {"electrons_per_atom": 9.3, "centre_eV": -3.38, "lower_mark_eV": -4.4, "upper_mark_eV": -2.2}, "In 5s": {"electrons_per_atom": 1.0, "centre_eV": -5.99, "lower_mark_eV": -8.3, "upper_mark_eV": -1.8}, "In 5p": {"electrons_per_atom": 2.1, "centre_eV": -2.83, "lower_mark_eV": -6.5, "upper_mark_eV": -0.5}}, "states_at_the_fermi_level_per_eV_per_atom": 0.73, "mean_states_per_eV_per_atom_in_ranges_from_the_fermi_level": {"−1.5 to 0 eV": 2.72, "−0.3 to 0 eV": 9.8, "0 to 0.3 eV": 0.51, "0 to 1.5 eV": 0.37}, "shares_at_the_fermi_level_percent": {"Yb 4f": 47, "In 5p": 27, "Yb 5d": 13, "Pd 4d": 5, "In 5s": 3, "the rest": 4}, "states_at_the_fermi_level_per_eV_per_atom_of_its_element": {"Yb 5d": 0.37, "Yb 4f": 1.38, "Pd 4d": 0.15, "In 5s": 0.05, "In 5p": 0.4}}, "structure": {"cell": {"a": 4.442, "b": 10.342, "c": 7.767}, "sites": [["Yb", "4c", 0, 0.0681, 0.25], ["Pd", "4c", 0, 0.784, 0.25], ["In", "8f", 0, 0.3576, 0.0519]], "relaxed_in": "r²SCAN", "starting_structure": "a calculated one from the Materials Project"}, "ground_state": {"method": "r²SCAN", "program": "our DFT code", "energy_above_hull_meV_per_atom": 0, "magnetic_order": "none"}, "notes_on_the_results": {"notes": ["Within 1.5 eV of the Fermi level the density of states, per eV and atom and averaged over about 0.1 eV, is highest (16.06) at −0.25 eV. It stays above half of that from −0.38 to −0.18 eV. Within 1.5 eV of the Fermi level it is lowest (0.26) at +0.95 eV.", "The remaining notes are on the crystal's structure and ground state.", "Learned potentials relaxed some other structures of this formula and put them higher, and DFT didn't calculate them, so one may still be lower."]}, "run_times": {"this_property": ["Our DFT code, r²SCAN single point with density of states (8 atoms, 405 k-points, 2,304-point k-mesh for the density of states): 31 s on 16 vCPUs (AMD EPYC)."]}}